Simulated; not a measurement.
{"formula": "AgIO3", "space_group": "Pca2_1", "property": "relaxed structure and ground state", "method": {"name": "PBE", "program": "VASP 6.6.1", "in_general": "The crystal is relaxed with density functional theory in VASP, a plane-wave PAW code, using PBE, a GGA functional, with spin. DFT starts from a learned potential's guess (PET-MAD or PET-OMat) where that lies near the starting structure, and from the starting structure too where the guess goes far. A few collinear magnetic orders are tried wherever a moment survives, and the relaxation keeps the starting symmetry unless such an order lowers it. All this is at 0 K, for perfectly ordered crystals, without zero-point energy, spin–orbit coupling, a Hubbard U or long-range dispersion forces. VASP gives the energies, forces and stresses, and our own optimiser moves the atoms and the cell, with the stress corrected for the finite cutoff."}, "values": {"volume_Å3_per_atom": 16.83, "density_g_per_cm3": 5.58, "formation_energy_eV_per_atom": -0.274, "band_gap_eV": 2.32, "least_direct_gap_eV": 2.32, "magnetic_order": "none"}, "structure": {"cell": {"a": 15.142, "b": 7.673, "c": 5.793}, "sites": [["Ag", "4a", 0.2098, 0.1068, -0.0502], ["Ag", "4a", 0.2098, 0.6082, 0], ["I", "4a", 0.0836, 0.8531, 0.5222], ["I", "4a", 0.0838, 0.3532, 0.4249], ["O", "4a", 0.0907, 0.1825, 0.2019], ["O", "4a", 0.0858, 0.5494, 0.2413], ["O", "4a", 0.0861, 0.0492, 0.7057], ["O", "4a", 0.0911, 0.6824, 0.7449], ["O", "4a", 0.1993, 0.8546, 0.421], ["O", "4a", 0.1996, 0.3547, 0.524]], "relaxed_in": "PBE", "starting_structure": "a calculated one from the Materials Project", "before_relaxation": {"space_group": "Pca2_1", "cell": {"a": 15.531, "b": 7.364, "c": 5.798}, "sites": [["Ag", "4a", 0.2039, 0.096, 0], ["Ag", "4a", 0.2084, 0.6339, 0.0308], ["I", "4a", 0.0837, 0.8596, 0.5249], ["I", "4a", 0.0894, 0.3648, 0.4359], ["O", "4a", 0.0824, 0.1827, 0.216], ["O", "4a", 0.0825, 0.5629, 0.2411], ["O", "4a", 0.0895, 0.0592, 0.7165], ["O", "4a", 0.0985, 0.6749, 0.7354], ["O", "4a", 0.1958, 0.867, 0.4099], ["O", "4a", 0.2065, 0.3626, 0.4809]]}}, "measured": ["Measured at an unlisted temperature: a = 15.170 Å, b = 7.265 Å and c = 5.786 Å (Masse and Guitel, Journal of Solid State Chemistry, 1980; COD 1509389). The relaxed volume is 5.5% larger. In the measured cell, the relaxed fractional coordinates put the farthest atom 0.77 Å from its measured place. One Ag atom's 6 nearest O in the measured crystal lie at a mean of 2.53 Å, and in the relaxed one the same atoms lie at a mean of 2.80 Å. Either the calculation or the measurement may be at fault, since published coordinates are often much less sure than the cell."], "notes_on_the_results": {"notes": ["Relaxed AgIO₃: space group Pca2_1, which is within 0.1 Å of space group Pbca, 40 atoms in the primitive cell, 16.83 Å³ per atom, 5.58 g/cm³", "Neighbours: Ag1 and Ag2 have 4 O at 2.38 to 2.39 Å and 2 Ag at 3.14 Å [AgO₄, with angles of 79 to 136°]. I1 and I2 have 3 O at 1.84 to 1.85 Å [IO₃ trigonal pyramid]. O1, O2, O3 and O4 have 1 I at 1.84 Å and 1 Ag at 2.38 to 2.39 Å (I–O–Ag 120 to 130°). O5 and O6 have 1 I at 1.85 Å and 2 Ag at 2.38 Å.", "The strongest bonds, judged by their lengths, form layers, and the shortest contact between those is I–O at 2.85 Å.", "DFT ends in this structure from the starting structure. From a learned potential's guess it ends with 32 of the 40 atoms over 0.15 Å from their places here, by up to 0.49 Å for O, in a cell that is strained by up to 4%. That is 28 meV higher for all 40 atoms together, though on another k-mesh.", "Formation energy: −0.274 eV per atom, from fcc Ag (space group Fm-3m), solid I₂ (space group Cmce) and O₂ molecules.", "Magnetism: no moments survive from a start with parallel spins.", "Band gap (PBE): 2.32 eV, direct, at Γ."]}, "run_times": {"this_calculation": ["The learned potential PET-MAD, first guess at the structure, which DFT may not use (40 atoms): 17 s on 4 vCPUs (AMD EPYC).", "VASP, PBE single point, 2 runs (40 atoms, 8 k-points, spin-polarised, light settings): 3.8 to 3.9 min each on 32 vCPUs (AMD EPYC).", "The learned potential PET-OMat, finite-difference Hessian to precondition DFT's relaxation, 6 runs (40 atoms): 13 to 17 s each on 4 vCPUs (AMD EPYC), summing to 90 s.", "VASP, PBE relaxation, 6 runs (40 atoms): from 6.7 min (8 k-points, 3 steps) to 30 min (8 k-points, 12 steps) on 32 vCPUs, summing to 99 min.", "VASP, PBE single point with band energies (40 atoms, 18 k-points, bands at 40 k-points): 12 min on 32 vCPUs (AMD EPYC).", "Together these used 63 vCPU-hours."]}}